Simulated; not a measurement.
{"formula": "ScRu4Ga3", "space_group": "Pmmm", "property": "electric field gradients and quadrupole couplings", "method": {"name": "r²SCAN", "program": "dft", "known_error": "In our tests on 74 crystals, none a known magnet or with a U, 83 quadrupole couplings lay typically 10% from the measured ones, but small ones can be far off, and in four salts with nearly degenerate d orbitals Fe's Mössbauer splittings were mostly 1.6 to 3 times too large."}, "notes": ["The gradients are for atoms at rest. Vzz is the tensor's principal value of largest size. A coupling is the size of eQVzz/h, for the isotope's tabulated quadrupole moment Q (Stone, IAEA, INDC(NDS)-0833, 2021). A site's number counts its element's sites in the structure's order.", "The gradients are those of the magnetic state, whose order, uneven filling of the orbitals or slight distortion can give a site a gradient or an asymmetry that the structure's symmetry forbids. Where it makes a site's atoms differ, the largest is given. An NQR line leaves out the hyperfine field of that order, which would split it.", "The remaining notes are on the crystal's structure and ground state.", "r²SCAN can give a metal moments that are too large, or that the real one lacks, and can choose the wrong order."], "caution": "Some of these results are doubtful; see the notes after them.", "structure": {"cell": {"a": 3.098, "b": 4.26, "c": 8.578}, "sites": [["Sc", "1a", 0, 0, 0], ["Ru", "1f", 0.5, 0.5, 0], ["Ru", "1h", 0.5, 0.5, 0.5], ["Ru", "2s", 0.5, 0, 0.2654], ["Ga", "1c", 0, 0, 0.5], ["Ga", "2r", 0, 0.5, 0.2462]], "relaxed_in": "r²SCAN", "starting_structure": "a calculated one from the Alexandria database"}, "values": {"sites": {"Sc": {"Vzz_1e21_V_per_m2": 0.69, "asymmetry": 0.26, "isotope": "45Sc", "quadrupole_coupling_size_MHz": 3.69, "highest_NQR_line_MHz": 0.786}, "Ru1": {"Vzz_1e21_V_per_m2": 7.22, "asymmetry": 0.5, "isotope": "101Ru", "quadrupole_coupling_size_MHz": 80.3, "highest_NQR_line_MHz": 23.1}, "Ru2": {"Vzz_1e21_V_per_m2": -2.19, "asymmetry": 0.79, "isotope": "101Ru", "quadrupole_coupling_size_MHz": 24.4, "highest_NQR_line_MHz": 6.68}, "Ru3": {"Vzz_1e21_V_per_m2": 1.64, "asymmetry": 0.55, "isotope": "101Ru", "quadrupole_coupling_size_MHz": 18.3, "highest_NQR_line_MHz": 5.21}, "Ga1": {"Vzz_1e21_V_per_m2": 1.7, "asymmetry": 0.57, "Vzz_axis": "along b", "isotope": "69Ga", "quadrupole_coupling_size_MHz": 7.04, "highest_NQR_line_MHz": 3.7}, "Ga2": {"Vzz_1e21_V_per_m2": 1.91, "asymmetry": 0.45, "Vzz_axis": "along a", "isotope": "69Ga", "quadrupole_coupling_size_MHz": 7.91, "highest_NQR_line_MHz": 4.08}}}, "ground_state": {"method": "r²SCAN", "program": "dft", "energy_above_hull_meV_per_atom": 25, "magnetic_order": "ferromagnetic", "kind_of_order_is_decided_in_this_method": false}, "notes_on_the_results": {"notes": ["By Löwdin's projections, Ga1's p orbital along the axis of Vzz holds 0.72 electrons, and the two across it 0.72 each on average; Ga2's p orbital along the axis of Vzz holds 0.72 electrons, and the two across it 0.78 each on average. These counts move charge from anions to cations, so they compare only between sites with like neighbours, and to about 0.03 electron. In our tests an imbalance of under 0.2 electron followed the gradient poorly.", "At Sc, Ru1, Ru2 and Ru3, a coarser mesh of k-points may change the gradient by up to a quarter, or by 0.04 × 10²¹ V/m² where it is small.", "The remaining notes are on the crystal's structure and ground state.", "The magnetic order is undecided, since the lowest states are too close to rank with confidence.", "The ground state leaves out spin–orbit coupling, which is strong on Ru, and can change or remove the moments, and with them the order and any gap."]}, "run_times": {"this_property": ["r²SCAN single point with electric field gradients, 2 runs (8 atoms, spin-polarised): 58 s (1,650 k-points) and 96 s (3,458 k-points) on 16 vCPUs (AMD EPYC).", "r²SCAN single point (8 atoms, 704 k-points, spin-polarised): 27 s on 16 vCPUs (AMD EPYC).", "Together these used 48 vCPU-minutes."]}}